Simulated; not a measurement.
{"formula": "Rb3SF", "space_group": "P4/mbm", "property": "relaxed structure and formation energy", "method": {"name": "r²SCAN+rVV10", "program": "dft"}, "notes": ["A learned potential took the relaxation's first steps, and DFT finished it. No distortion of lower symmetry was looked for, except any that an order of spins or orbitals brings, so the crystal may be unstable against one.", "The hull is built from a list of measured and predicted phases of these elements, in the same method. Most of those were relaxed by a learned potential and then loosely by DFT, which in a few left the potential's cell as it was.", "A label such as Rb1 counts that element's sites, in the structure's order.", "The formation energy is relative to bcc Rb, orthorhombic S₈ and F₂ molecules.", "The gap in r²SCAN+rVV10 is typically 20 to 30% too narrow, by our tests."], "values": {"formation_energy_eV_per_atom": -1.885, "energy_above_hull_meV_per_atom": 18, "cohesive_energy_eV_per_atom": 3.18, "band_gap_eV": 2.76, "gap_is_direct": true, "least_direct_gap_eV": 2.76, "density_g_per_cm3": 3.5, "volume_Å3_per_atom": 29.19, "magnetic_order": "none", "dimensions_of_bonding": 3, "is_polar": false, "nearest_neighbours_Å": {"Rb–F": 2.67, "Rb–S": 3.34}, "neighbours": {"Rb1": "2 F at 2.67 Å (180° apart) and 4 S at 3.70 Å [RbF₂S₄ octahedron]", "Rb2": "2 F at 2.68 Å (154° apart) and 2 S at 3.34 Å [RbF₂S₂, with angles of 98, 106 and 154°]", "S": "8 Rb (4 at 3.34 and 4 at 3.70 Å)", "F": "6 Rb (2 at 2.67 and 4 at 2.68 Å)"}, "shortest_distances_of_other_pairs_Å": {"Rb–Rb": 3.78}, "lowest_mixture_of_other_formulas": [{"formula": "Rb2S", "space_group": "Fm-3m", "share_of_atoms": 0.6, "formation_energy_eV_per_atom": -1.227, "structure_is_from": "the Materials Project"}, {"formula": "RbF", "space_group": "Fm-3m", "share_of_atoms": 0.4, "formation_energy_eV_per_atom": -2.916, "structure_is_from": "the Materials Project"}], "energy_above_that_mixture_meV_per_atom": 18}, "structure": {"cell": {"a": 7.392, "c": 5.342}, "sites": [["Rb", "2a", 0, 0, 0], ["Rb", "4h", 0.1926, 0.6926, 0.5], ["S", "2d", 0, 0.5, 0], ["F", "2b", 0, 0, 0.5]], "relaxed_in": "r²SCAN+rVV10", "before_relaxation": {"source": "a calculated one from the Alexandria database", "space_group": "P4/mbm", "cell": {"a": 7.587, "c": 5.465}, "sites": [["Rb", "2a", 0, 0, 0], ["Rb", "4h", 0.1832, 0.6832, 0.5], ["S", "2d", 0, 0.5, 0], ["F", "2b", 0, 0, 0.5]]}}, "notes_on_the_results": {"notes": ["No other structure of this formula was found to lie lower.", "No moments survive from a start with parallel spins.", "The band gap is direct, at Γ."], "on_the_method": {"known_error": "On compounds with a large volume per atom in our tests, it missed measured formation enthalpies by 0.06 eV per atom and volumes by 1.7% on average. Its competing phases and elements may have used any of our builds. Put on one zero, their energies agreed within 0.13 meV per atom in nine of ten, but about one magnetic run in fifty ended in another state."}}, "run_times": {"relaxation_and_ground_state": ["The learned potential PET-MAD, first guess at the structure, which DFT may not use (10 atoms): 13 s on 4 vCPUs (AMD EPYC).", "r²SCAN+rVV10 single point, 2 runs (10 atoms): 6 s (45 k-points, spin-polarised) and 10 s (175 k-points) on 4 vCPUs.", "r²SCAN+rVV10 relaxation (10 atoms, 45 k-points, 6 steps): 11 s on 4 vCPUs (AMD EPYC).", "r²SCAN+rVV10 single point with band energies, 2 runs (10 atoms, 45 k-points): 7 s (bands at 3 k-points) and 12 s (bands at 43 k-points) on 4 vCPUs (AMD EPYC).", "Together these used 3.9 vCPU-minutes."]}}